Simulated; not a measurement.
{"formula": "Tl5Br2F3", "space_group": "C2/m", "property": "spin–orbit splittings at the band edges", "method": {"name": "r²SCAN with spin–orbit coupling", "program": "dft", "known_error": "In our tests on 11 semiconductors with no atom heavier than tellurium, r²SCAN's split-off energies were typically 5% under the measured ones (in Carrier and Wei, arXiv:cond-mat/0403409), while its gaps are usually too narrow, and its spin splittings have had only one test against measurement (Sakano et al., arXiv:1205.3005)."}, "notes": ["The bands, and so the gap, were made self-consistent with spin–orbit coupling, with no atom moved.", "The crystal has an inversion, which with time reversal keeps every level twofold, so no band's spins are split.", "Coordinates of k are in the reciprocal axes of the conventional cell.", "The remaining notes are on the crystal's structure and ground state.", "Without spin–orbit coupling, the gap in r²SCAN+rVV10 of a halide of Tl or Pb is typically about 10% too narrow.", "With spin–orbit coupling a gap in r²SCAN+rVV10 is usually too narrow, so it needn't be nearer the real one than the gap without."], "caution": "The crystal's structure or ground state is in some doubt; see the notes after the results.", "values": {"r²SCAN_gap_without_the_coupling_eV": 2.67, "r²SCAN_gap_with_the_coupling_eV": 2.48, "valence_top_at": "near k = (0.01, 0.49, 0.49)", "conduction_bottom_at": "near k = (1, 0.33, −0.5)", "valence_spin_splitting_meV": 0, "valence_spin_splitting_coefficient_α_eV_Å": 0, "conduction_spin_splitting_meV": 0, "conduction_spin_splitting_coefficient_α_eV_Å": 0}, "structure": {"cell": {"a": 12.03, "b": 4.873, "c": 8.869, "beta": 99.48}, "sites": [["Tl", "2a", 0, 0, 0], ["Tl", "4i", 0.1368, 0, 0.4446], ["Tl", "4i", 0.381, 0, 0.239], ["Br", "4i", 0.3496, 0, 0.8217], ["F", "2d", 0, 0.5, 0.5], ["F", "4i", 0.0478, 0, 0.7016]], "relaxed_in": "r²SCAN+rVV10", "starting_structure": "a calculated one from the Alexandria database"}, "ground_state": {"method": "r²SCAN+rVV10", "program": "dft", "energy_above_hull_meV_per_atom": 42, "magnetic_order": "none"}, "notes_on_the_results": {"notes": ["Without the coupling, neither edge is a threefold level that lies clear of the other bands, so no split-off energy is given.", "The remaining notes are on the crystal's structure and ground state.", "The crystal's relaxation moved far from the starting structure."]}, "run_times": {"this_property": ["r²SCAN single point, 2 runs (10 atoms): 11 s (50 k-points) and 18 s (162 k-points) on 4 vCPUs (Intel Xeon).", "r²SCAN single point with band energies (10 atoms, 50 k-points, bands at 87 k-points): 4 s on 16 vCPUs (AMD EPYC).", "r²SCAN single point with band energies, 2 runs (10 atoms, 50 k-points): 14 s (bands at 45 k-points) and 18 s (bands at 63 k-points) on 4 vCPUs (Intel Xeon).", "r²SCAN+SOC single point with band energies (10 atoms, 50 k-points, with a search for the band edges over many further k-points): 12 s on 16 vCPUs (Intel Xeon).", "Together these used 8.3 vCPU-minutes."]}}